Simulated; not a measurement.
{"formula": "LiPm2IrO6", "space_group": "P2_1/c", "property": "magnetic ground state among collinear orders", "method": {"name": "r²SCAN", "program": "our DFT code", "known_error": "On insulators without a U in our tests, it told rightly whether a magnet has a net moment or is an antiferromagnet in 124 of 135, missed measured ordered moments by 0.4 μB on average, and gave an order to 9 of 22 that really have none. Its competing phases and elements may have used any of our builds. Put on one zero, their energies agreed within 0.13 meV per atom in nine of ten, but about one magnetic run in fifty ended in another state."}, "notes": ["The moments are spins alone, and a site's is that within a sphere whose radius is about 0.4 of its atom's shortest bond. That holds only a third to three quarters of a 4d or 5d ion's spin.", "A label such as O1 counts that element's sites, in the structure's order.", "The values with spin–orbit coupling rest on a further run, with no atom moved and the spins started along c. All the others leave it out. That run, and the one without it on the same k-points, are VASP's in r²SCAN, since our DFT code can't add it with our PAW files that hold 4f electrons in the core. VASP's hold them there too.", "Pm is calculated as trivalent, with its 4f electrons held in the core, so their moment and levels are left out. Its PAW file is pslibrary's, regenerated with an added f projector that was set by agreement with VASP.", "The ground state's values with spin–orbit coupling are our DFT code's without it, plus the changes that VASP finds in r²SCAN, since our DFT code can't add it with our PAW files that hold 4f electrons in the core.", "The magnetic orders were compared without spin–orbit coupling, which is strong on Ir, and can change which is lowest."], "caution": "Some of these results are doubtful; see the notes after them.", "values": {"magnetic_order_without_4f_moments": "antiferromagnetic", "kind_of_order_is_decided_in_this_method": true, "net_moment_without_4f_moments_μB_per_formula_unit": 0.0, "site_moments_without_4f_moments_μB": {"Ir": [0.8, -0.8], "O1": [0.07, -0.07], "O2": [0.18, -0.18], "O3": [0.06, -0.06]}, "with_spin_orbit": {"sizes_of_spin_moments_without_4f_moments_μB": {"Ir": 0.71, "O": {"from": 0.05, "to": 0.17}}}, "without_it_on_the_same_k_points": {"sizes_of_spin_moments_without_4f_moments_μB": {"Ir": 0.81, "O": {"from": 0.06, "to": 0.19}}}, "list_of_orders": [{"order": "the ground state's order (spins opposed in none of the Ir–Ir pairs at 5.37 Å, half at 5.45 Å and all at 5.73 Å)", "energy_meV_per_magnetic_atom": -5.0}, {"order": "spins opposed in all of the Ir–Ir pairs at 5.37 Å, half at 5.45 Å and all at 5.73 Å", "energy_meV_per_magnetic_atom": -2.6}, {"order": "parallel spins", "energy_meV_per_magnetic_atom": 0}, {"order": "spins opposed in all of the Ir–Ir pairs at 5.37 Å, all at 5.45 Å and none at 5.73 Å", "energy_meV_per_magnetic_atom": 0.2}]}, "structure": {"cell": {"a": 5.365, "b": 5.728, "c": 9.272, "beta": 123.45}, "sites": [["Li", "2a", 0, 0, 0], ["Pm", "4e", 0.2281, 0.073, 0.7455], ["Ir", "2d", 0.5, 0, 0.5], ["O", "4e", 0.1475, 0.1883, 0.4497], ["O", "4e", 0.2754, 0.7146, 0.45], ["O", "4e", 0.347, 0.0293, 0.2507]], "relaxed_in": "r²SCAN", "starting_structure": "a calculated one from the Alexandria database"}, "ground_state": {"method": "r²SCAN", "program": "our DFT code", "energy_above_hull_meV_per_atom": 0}, "notes_on_the_results": {"notes": ["By their coarse meshes of k-points, the list's energies can be several meV off.", "Spins are parallel out to 5.36 Å, and opposed in half of the Ir–Ir pairs at 5.45 Å and in half at 5.57 Å. The spins form (010) layers 2.9 Å apart, two up and two down.", "This is the lowest state found from nine collinear starts. The list's distances and energies, per Ir, are from rougher runs with fewer k-points, on the structure relaxed from parallel spins. With the two compared states relaxed and with the full k-points, this state lies 5.4 meV per Ir below parallel spins. The list leaves out further states, from +5.9 up.", "The ground state's band edges weren't searched for again with spin–orbit coupling, so its gap with that may be too wide.", "Without a U, the gap in r²SCAN of a compound with moments on an open d shell can be several times too narrow.", "By the formula's charges, its Ir has four 5d electrons, and in an octahedron spin–orbit coupling usually leaves such an ion with no moment (J = 0). So the real crystal may well have no moments on Ir, and no order of them. In our tests K₂OsBr₆ and Ba₂YIrO₆ kept their moments even with the coupling, though both are really non-magnetic (Warzanowski et al., doi:10.1103/PhysRevB.108.125120, 2023; and Hammerath et al., arXiv:1707.06027, 2017)."]}}